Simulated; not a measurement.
{"formula": "Na3YSc2Te6", "space_group": "C2/m", "property": "band gap", "method": {"name": "HSE06, without phonons or spin–orbit coupling, but for the values that name the coupling", "program": "dft", "known_error": "In our tests on 150 semiconductors to which it gave 1 to 4 eV, HSE06 missed the measured gap by 0.3 eV on average, and was up to about 1 eV too narrow in ionic ones."}, "notes": ["HSE06's band edges were sought on its k-mesh, at points where the ground state's bands lie at or near their edges, and where its own levels pointed to a narrower gap. So a place that symmetry doesn't fix is usually taken from those bands, and is only rough.", "The change that spin–orbit coupling makes to the gap is from HSE06 made self-consistent with it.", "In our tests on 16 gaps under 4 eV, HSE06 with the coupling was 0.2 eV narrower than measured on average, and it can be 1 eV narrower in an ionic crystal.", "Coordinates of k are in the reciprocal axes of the conventional cell."], "structure": {"cell": {"a": 7.405, "b": 12.828, "c": 7.816, "beta": 108.43}, "sites": [["Na", "2a", 0, 0, 0], ["Na", "4g", 0, 0.3376, 0], ["Y", "2d", 0, 0.5, 0.5], ["Sc", "4h", 0, 0.1674, 0.5], ["Te", "4i", 0.2304, 0, 0.7266], ["Te", "8j", 0.2484, 0.3275, 0.7274]], "relaxed_in": "r²SCAN+rVV10", "starting_structure": "a calculated one from the Alexandria database"}, "values": {"band_gap_eV": 1.54, "gap_type": "indirect", "valence_top_at": "Γ", "conduction_bottom_at": "zone-boundary point k = (0, 1, 0)", "least_direct_gap_eV": 2.32, "least_direct_gap_at": "near k = (0, 0.71, 0)", "band_gap_with_spin_orbit_eV": 1.22, "least_direct_gap_with_spin_orbit_eV": 2.0}, "ground_state": {"method": "r²SCAN+rVV10", "program": "dft", "energy_above_hull_meV_per_atom": 5, "band_gap_eV": 1.11, "band_gap_with_spin_orbit_eV": 0.82, "magnetic_order": "none"}, "run_times": {"this_property": ["HSE06 single point with band energies, 2 runs (12 atoms): 28 s (45 k-points, bands at 7 k-points) and 30 s (18 k-points, bands at 2 k-points) on 16 vCPUs (Intel Xeon).", "HSE06+SOC single point with band energies (12 atoms, 18 k-points, bands at 2 k-points): 2.0 min on 32 vCPUs (Intel Xeon).", "Together these used 81 vCPU-minutes."]}}